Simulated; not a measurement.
{"series": "Core levels of the products of the adsorption of compounds of Mo on bare Co(0001)", "what_changes": "the ligands", "about": "These values are gathered from the members' own records, and the series may have further members that aren't given here. A pair of members is compared in the methods that have both. The methods disagree on it if two put it in opposite orders, each by more than any stated margin, and it's otherwise too close to tell if one is within that margin. Signs are counted likewise. A percentage is null where the mean size is within the margin. Agreement between methods doesn't show that they're right.", "quantities": [{"quantity": "Mo 3d5/2 binding energy from the Fermi level, in eV", "methods_and_checks": ["Plane-wave PAW DFT in VASP 6.6.1, as the difference of total energies with and without a core hole, corrected on a surface for the hole's periodic images. Each functional takes the same structure, which r²SCAN+rVV10 in our DFT code relaxed, mostly from a learned potential's proposal. Each element's binding energies are tied to one measured line, so the functionals' agreement on their size shows little, and it's their changes between members that test them. The runs have a frozen core, and on our test molecules r²SCAN's 2p shifts of Al, Si, P and S were on average 6 to 7% larger than all-electron PySCF's, by up to 0.6 eV, and some metals' were off by as large a share or more. A small shift whose initial- and final-state parts nearly cancel can be off by a larger one. A member with unlike atoms of an element gives the sort that its note names. Unless the quantity names an element, that atom can be of another element from one member to the next, as the one that binds comes first. Outside metals each face has its own zero, its vacuum level, so a change of binding energy between faces includes that of their potentials, and spectra wouldn't show it as it stands. Members can differ in their site and coverage, and their own records have the known errors."], "members": [{"member": "MoO2Cl2", "note": "3d5/2 of Mo in ClMoO2, bonded to 2 O and Cl, and to 2 Co of the surface; its own record has a doubt; its sort is unchecked against measurements", "r²SCAN": 229.16, "RPBE": 229.1, "PBEsol": 229.1}, {"member": "MoOCl4", "note": "3d5/2 of Mo in Cl2MoO, bonded to O and 2 Cl, and to 2 Co of the surface; its own record has a doubt; its sort is unchecked against measurements", "r²SCAN": 228.84, "RPBE": 228.81, "PBEsol": 228.84}, {"member": "MoCl5", "note": "3d5/2 of Mo in Cl4Mo, bonded to 4 Cl, and to 5 Co of the surface; its own record has a doubt; its sort is unchecked against measurements", "r²SCAN": 227.91, "RPBE": 228.04, "PBEsol": 228.1}, {"member": "MoF6", "note": "3d5/2 of Mo in F5Mo, bonded to 5 F, and to Co of the surface; its own record has a doubt; its sort is unchecked against measurements", "r²SCAN": 229.71, "RPBE": 229.76, "PBEsol": 229.85}, {"member": "Mo(CO)6", "note": "", "r²SCAN": 227.84, "RPBE": 227.79, "PBEsol": 227.74}], "agreement": {"margin": 0.1, "all methods": {"on_each_member's_sign": {"agree": 5, "disagree": 0}, "on_each_pair's_order": {"agree": 9, "disagree": 0, "too_close_to_tell": 1}}, "RPBE against r²SCAN": {"on_each_member's_sign": {"agree": 5, "disagree": 0}, "on_each_pair's_order": {"agree": 9, "disagree": 0, "too_close_to_tell": 1}, "mean_difference": 0.008, "mean_absolute_difference_as_percent_of_the_mean_size": 0.0, "mean_absolute_difference_in_changes_between_members_as_percent_of_their_mean_size": 9.6}, "PBEsol against r²SCAN": {"on_each_member's_sign": {"agree": 5, "disagree": 0}, "on_each_pair's_order": {"agree": 9, "disagree": 0, "too_close_to_tell": 1}, "mean_difference": 0.034, "mean_absolute_difference_as_percent_of_the_mean_size": 0.0, "mean_absolute_difference_in_changes_between_members_as_percent_of_their_mean_size": 15.6}}}, {"quantity": "shift of the named atom's line from the free molecule's, in eV", "methods_and_checks": ["Plane-wave PAW DFT in VASP 6.6.1, as the difference of total energies with and without a core hole, corrected on a surface for the hole's periodic images. Each functional takes the same structure, which r²SCAN+rVV10 in our DFT code relaxed, mostly from a learned potential's proposal. Each element's binding energies are tied to one measured line, so the functionals' agreement on their size shows little, and it's their changes between members that test them. The runs have a frozen core, and on our test molecules r²SCAN's 2p shifts of Al, Si, P and S were on average 6 to 7% larger than all-electron PySCF's, by up to 0.6 eV, and some metals' were off by as large a share or more. A small shift whose initial- and final-state parts nearly cancel can be off by a larger one. A member with unlike atoms of an element gives the sort that its note names. Unless the quantity names an element, that atom can be of another element from one member to the next, as the one that binds comes first. Outside metals each face has its own zero, its vacuum level, so a change of binding energy between faces includes that of their potentials, and spectra wouldn't show it as it stands. Members can differ in their site and coverage, and their own records have the known errors."], "members": [{"member": "MoO2Cl2", "note": "3d5/2 of Mo in ClMoO2, bonded to 2 O and Cl, and to 2 Co of the surface; counted from free MoO2Cl2's Mo bonded to 2 O and 2 Cl; its own record has a doubt; its sort is unchecked against measurements", "r²SCAN": -5.44, "RPBE": -5.27, "PBEsol": -4.94}, {"member": "MoOCl4", "note": "3d5/2 of Mo in Cl2MoO, bonded to O and 2 Cl, and to 2 Co of the surface; counted from free MoOCl4's Mo bonded to O and 4 Cl; its own record has a doubt; its sort is unchecked against measurements", "r²SCAN": -6.22, "RPBE": -5.97, "PBEsol": -5.59}, {"member": "MoF6", "note": "3d5/2 of Mo in F5Mo, bonded to 5 F, and to Co of the surface; counted from free MoF6's Mo bonded to 6 F; its own record has a doubt; its sort is unchecked against measurements", "r²SCAN": -8.95, "RPBE": -8.37, "PBEsol": -7.96}, {"member": "Mo(CO)6", "note": "", "r²SCAN": -1.99, "RPBE": -2.14, "PBEsol": -1.95}], "agreement": {"margin": 0.1, "all methods": {"on_each_member's_sign": {"agree": 4, "disagree": 0}, "on_each_pair's_order": {"agree": 6, "disagree": 0}}, "RPBE against r²SCAN": {"on_each_member's_sign": {"agree": 4, "disagree": 0}, "on_each_pair's_order": {"agree": 6, "disagree": 0}, "mean_difference": 0.213, "mean_absolute_difference_as_percent_of_the_mean_size": 5.1, "mean_absolute_difference_in_changes_between_members_as_percent_of_their_mean_size": 10.5}, "PBEsol against r²SCAN": {"on_each_member's_sign": {"agree": 4, "disagree": 0}, "on_each_pair's_order": {"agree": 6, "disagree": 0}, "mean_difference": 0.54, "mean_absolute_difference_as_percent_of_the_mean_size": 9.6, "mean_absolute_difference_in_changes_between_members_as_percent_of_their_mean_size": 13.8}}}, {"quantity": "Cl 2p3/2 binding energy from the Fermi level, in eV", "methods_and_checks": ["Plane-wave PAW DFT in VASP 6.6.1, as the difference of total energies with and without a core hole, corrected on a surface for the hole's periodic images. Each functional takes the same structure, which r²SCAN+rVV10 in our DFT code relaxed, mostly from a learned potential's proposal. Each element's binding energies are tied to one measured line, so the functionals' agreement on their size shows little, and it's their changes between members that test them. The runs have a frozen core, and on our test molecules r²SCAN's 2p shifts of Al, Si, P and S were on average 6 to 7% larger than all-electron PySCF's, by up to 0.6 eV, and some metals' were off by as large a share or more. A small shift whose initial- and final-state parts nearly cancel can be off by a larger one. A member with unlike atoms of an element gives the sort that its note names. Unless the quantity names an element, that atom can be of another element from one member to the next, as the one that binds comes first. Outside metals each face has its own zero, its vacuum level, so a change of binding energy between faces includes that of their potentials, and spectra wouldn't show it as it stands. Members can differ in their site and coverage, and their own records have the known errors."], "members": [{"member": "MoO2Cl2", "note": "2p3/2 of Cl, bonded to 3 Co of the surface; its sort is unchecked against measurements", "r²SCAN": 198.57, "RPBE": 198.63, "PBEsol": 198.66}, {"member": "MoOCl4", "note": "2p3/2 of Cl, bonded to 3 Co of the surface; its sort is unchecked against measurements", "r²SCAN": 198.59, "RPBE": 198.6, "PBEsol": 198.63}, {"member": "MoCl5", "note": "2p3/2 of Cl, bonded to 3 Co of the surface; its sort is unchecked against measurements", "r²SCAN": 198.49, "RPBE": 198.55, "PBEsol": 198.59}], "agreement": {"margin": 0.1, "all methods": {"on_each_member's_sign": {"agree": 3, "disagree": 0}, "on_each_pair's_order": {"agree": 0, "disagree": 0, "too_close_to_tell": 3}}, "RPBE against r²SCAN": {"on_each_member's_sign": {"agree": 3, "disagree": 0}, "on_each_pair's_order": {"agree": 0, "disagree": 0, "too_close_to_tell": 3}, "mean_difference": 0.0433, "mean_absolute_difference_as_percent_of_the_mean_size": 0.0, "mean_absolute_difference_in_changes_between_members_as_percent_of_their_mean_size": null}, "PBEsol against r²SCAN": {"on_each_member's_sign": {"agree": 3, "disagree": 0}, "on_each_pair's_order": {"agree": 0, "disagree": 0, "too_close_to_tell": 3}, "mean_difference": 0.0767, "mean_absolute_difference_as_percent_of_the_mean_size": 0.0, "mean_absolute_difference_in_changes_between_members_as_percent_of_their_mean_size": null}}}, {"quantity": "O 1s binding energy from the Fermi level, in eV", "methods_and_checks": ["Plane-wave PAW DFT in VASP 6.6.1, as the difference of total energies with and without a core hole, corrected on a surface for the hole's periodic images. Each functional takes the same structure, which r²SCAN+rVV10 in our DFT code relaxed, mostly from a learned potential's proposal. Each element's binding energies are tied to one measured line, so the functionals' agreement on their size shows little, and it's their changes between members that test them. The runs have a frozen core, and on our test molecules r²SCAN's 2p shifts of Al, Si, P and S were on average 6 to 7% larger than all-electron PySCF's, by up to 0.6 eV, and some metals' were off by as large a share or more. A small shift whose initial- and final-state parts nearly cancel can be off by a larger one. A member with unlike atoms of an element gives the sort that its note names. Unless the quantity names an element, that atom can be of another element from one member to the next, as the one that binds comes first. Outside metals each face has its own zero, its vacuum level, so a change of binding energy between faces includes that of their potentials, and spectra wouldn't show it as it stands. Members can differ in their site and coverage, and their own records have the known errors."], "members": [{"member": "MoO2Cl2", "note": "1s of O in ClMoO2, bonded to Mo, and to 3 Co of the surface; its sort is unchecked against measurements", "r²SCAN": 530.43, "RPBE": 530.55, "PBEsol": 530.77}, {"member": "MoOCl4", "note": "1s of O in Cl2MoO, bonded to Mo, and to 2 Co of the surface; its sort is unchecked against measurements", "r²SCAN": 530.59, "RPBE": 530.69, "PBEsol": 530.91}, {"member": "Mo(CO)6", "note": "", "r²SCAN": 531.09, "RPBE": 531.01, "PBEsol": 531.13}], "agreement": {"margin": 0.1, "all methods": {"on_each_member's_sign": {"agree": 3, "disagree": 0}, "on_each_pair's_order": {"agree": 3, "disagree": 0}}, "RPBE against r²SCAN": {"on_each_member's_sign": {"agree": 3, "disagree": 0}, "on_each_pair's_order": {"agree": 3, "disagree": 0}, "mean_difference": 0.0467, "mean_absolute_difference_as_percent_of_the_mean_size": 0.0, "mean_absolute_difference_in_changes_between_members_as_percent_of_their_mean_size": 30.3}, "PBEsol against r²SCAN": {"on_each_member's_sign": {"agree": 3, "disagree": 0}, "on_each_pair's_order": {"agree": 3, "disagree": 0}, "mean_difference": 0.233, "mean_absolute_difference_as_percent_of_the_mean_size": 0.0, "mean_absolute_difference_in_changes_between_members_as_percent_of_their_mean_size": 45.5}}}, {"quantity": "shift from the substrate's own line, of a surface atom that the species has changed, in eV", "methods_and_checks": ["Plane-wave PAW DFT in VASP 6.6.1, as the difference of total energies with and without a core hole, corrected on a surface for the hole's periodic images. Each functional takes the same structure, which r²SCAN+rVV10 in our DFT code relaxed, mostly from a learned potential's proposal. Each element's binding energies are tied to one measured line, so the functionals' agreement on their size shows little, and it's their changes between members that test them. The runs have a frozen core, and on our test molecules r²SCAN's 2p shifts of Al, Si, P and S were on average 6 to 7% larger than all-electron PySCF's, by up to 0.6 eV, and some metals' were off by as large a share or more. A small shift whose initial- and final-state parts nearly cancel can be off by a larger one. A member with unlike atoms of an element gives the sort that its note names. Unless the quantity names an element, that atom can be of another element from one member to the next, as the one that binds comes first. Outside metals each face has its own zero, its vacuum level, so a change of binding energy between faces includes that of their potentials, and spectra wouldn't show it as it stands. Members can differ in their site and coverage, and their own records have the known errors."], "members": [{"member": "MoO2Cl2", "note": "2p3/2 of surface Co bonded to 9 Co, and to O of the species; its own record has a doubt; its sort is unchecked against measurements", "r²SCAN": -0.15, "RPBE": -0.23, "PBEsol": -0.24}, {"member": "MoOCl4", "note": "2p3/2 of surface Co bonded to 9 Co, and to O of the species; its own record has a doubt; its sort is unchecked against measurements", "r²SCAN": -0.09, "RPBE": -0.16, "PBEsol": -0.16}, {"member": "MoCl5", "note": "2p3/2 of surface Co bonded to 9 Co, and to Mo of the species; its own record has a doubt; its sort is unchecked against measurements", "r²SCAN": 0.17, "RPBE": 0.24, "PBEsol": 0.25}, {"member": "MoF6", "note": "2p3/2 of surface Co bonded to 9 Co, and to F of the species; its own record has a doubt; its sort is unchecked against measurements", "r²SCAN": -0.18, "RPBE": -0.23, "PBEsol": -0.23}, {"member": "Mo(CO)6", "note": "2p3/2 of surface Co bonded to 9 Co, and to C of the species; its own record has a doubt; its sort is unchecked against measurements", "r²SCAN": -0.09, "RPBE": -0.15, "PBEsol": -0.17}], "agreement": {"margin": 0.1, "all methods": {"on_each_member's_sign": {"agree": 3, "disagree": 0, "too_close_to_tell": 2}, "on_each_pair's_order": {"agree": 4, "disagree": 0, "too_close_to_tell": 6}}, "RPBE against r²SCAN": {"on_each_member's_sign": {"agree": 3, "disagree": 0, "too_close_to_tell": 2}, "on_each_pair's_order": {"agree": 4, "disagree": 0, "too_close_to_tell": 6}, "mean_difference": -0.038, "mean_absolute_difference_as_percent_of_the_mean_size": 48.5, "mean_absolute_difference_in_changes_between_members_as_percent_of_their_mean_size": 42.1}, "PBEsol against r²SCAN": {"on_each_member's_sign": {"agree": 3, "disagree": 0, "too_close_to_tell": 2}, "on_each_pair's_order": {"agree": 4, "disagree": 0, "too_close_to_tell": 6}, "mean_difference": -0.042, "mean_absolute_difference_as_percent_of_the_mean_size": 54.4, "mean_absolute_difference_in_changes_between_members_as_percent_of_their_mean_size": 48.7}}}]}